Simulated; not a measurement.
{"formula": "Na2Fe2Cl7", "space_group": "P2_1", "property": "Bader charges", "method": {"name": "r²SCAN+U+rVV10 (U = 2.5 eV on Fe), with Bader's analysis of the density", "program": "our DFT code", "known_error": "In our tests on over 100 crystals, our DFT code's and VASP's mean charges of an element differed by 0.01 e in the median, and by about 0.3 e at most, in perchlorates, where our DFT code's match a calculation with all the electrons."}, "notes": ["Sites are numbered by element in the order of the structure's list, and are given only where an element's atoms differ by 0.05 e or more.", "A Bader charge is not an oxidation state: in a salt it's usually smaller, and in an alloy it also counts how the atoms share the space.", "Our own script averages the atoms' charges, and gives any maximum of the density on a bond between two like atoms of a non-metal or metalloid to those atoms.", "The remaining notes are on the crystal's structure and ground state.", "In our tests on five chlorides and bromides, the gap in r²SCAN with a U was up to 1.5 eV too narrow.", "r²SCAN+U+rVV10 can choose the wrong magnetic order, or give one to a crystal that really has none.", "With a U, an order of the d orbitals can distort a crystal far more than it really does."], "caution": "The crystal's structure or ground state is in some doubt; see the notes after the results.", "values": {"mean_charges_e": {"Na": 0.89, "Fe": 1.49, "Cl": -0.68}, "charges_of_unlike_sites_e": {"Fe1": 1.35, "Fe2": 1.62, "Cl1": -0.74, "Cl2": -0.66, "Cl3": -0.75, "Cl4": -0.58, "Cl5": -0.76, "Cl6": -0.63, "Cl7": -0.63}, "mean_basin_volumes_Å3": {"Na": 9.6, "Fe": 11.9, "Cl": 34.0}}, "structure": {"cell": {"a": 6.407, "b": 12.933, "c": 7.114, "beta": 96.57}, "sites": [["Na", "2a", 0.0754, 0, 0.1315], ["Na", "2a", 0.1741, 0.174, 0.6288], ["Fe", "2a", 0.3084, 0.4697, 0.4757], ["Fe", "2a", 0.4252, 0.7193, 0.8667], ["Cl", "2a", 0.1115, 0.5436, 0.2235], ["Cl", "2a", 0.1772, 0.6428, 0.6648], ["Cl", "2a", 0.2028, 0.3742, 0.7235], ["Cl", "2a", 0.2599, 0.8148, 0.052], ["Cl", "2a", 0.3377, 0.01, 0.4624], ["Cl", "2a", 0.3421, 0.2976, 0.2943], ["Cl", "2a", 0.4012, 0.0973, 0.9643]], "relaxed_in": "r²SCAN+U+rVV10 (U = 2.5 eV on Fe)", "starting_structure": "a calculated one from the Alexandria database"}, "ground_state": {"method": "r²SCAN+U+rVV10", "program": "our DFT code", "energy_above_hull_meV_per_atom": 66, "magnetic_order": "ferrimagnetic"}, "notes_on_the_results": {"notes": ["The basins leave out 4% of the cell, where the density is under 0.001 electrons per bohr³.", "The remaining notes are on the crystal's structure and ground state.", "The crystal's relaxation moved far from the starting structure.", "The crystal's relaxation began in space group P2_1/c with 22 atoms in the primitive cell, and didn't keep that symmetry.", "In rougher runs, whose k-points may differ, another magnetic order lies only 0.3 meV per Fe below the one that is given, and has a gap in r²SCAN+U+rVV10 that is about 0.4 eV wider.", "Against the structure on which the magnetic orders were first compared, the lowest one's relaxation shifts atoms by up to 1.18 Å."]}, "run_times": {"this_property": ["Our DFT code, r²SCAN+U+rVV10 single point with Bader charges (22 atoms, 64 k-points, spin-polarised): 75 s on 16 vCPUs (AMD EPYC)."]}}